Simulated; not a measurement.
{"formula": "BaAgSn", "space_group": "Imm2", "property": "relaxed structure and formation energy", "method": {"name": "r²SCAN", "program": "dft", "known_error": "On alloys and other crystals with few anions or none in our tests, it missed measured formation enthalpies by 0.05 eV per atom and volumes by 1.5% on average. Its competing phases and elements may have used any of our builds. Put on one zero, their energies agreed within 0.13 meV per atom in nine of ten, but about one magnetic run in fifty ended in another state."}, "notes": ["A learned potential took the relaxation's first steps, and DFT finished it. No distortion of lower symmetry was looked for, except any that an order of spins or orbitals brings, so the crystal may be unstable against one.", "The values with spin–orbit coupling rest on a further run, with no atom moved. All the others leave it out.", "The hull is built from a list of measured and predicted phases of these elements, in the same method. Most of those were relaxed by a learned potential and then loosely by DFT, which in a few left the potential's cell as it was.", "In our tests the cohesive energies of 22 transition metals missed by 0.4 eV per atom on average, and a compound carries its elements' errors in proportion.", "The states at the Fermi level are averaged over about 0.1 eV.", "A label such as Ba1 counts that element's sites, in the structure's order.", "The formation energy is relative to bcc Ba, fcc Ag and grey Sn.", "Our list of phases has no other structure of this formula, so none was compared.", "r²SCAN puts grey tin, the reference for Sn, about 0.1 eV per atom too far below white tin, the metal (against the real difference in Mehl et al., arXiv:2010.07168). So a metal's formation energy can be about 0.1 eV too high for each Sn atom, as our fit to measured intermetallics also finds, with a wide scatter. That changes its energy above the hull only where elemental Sn is a competing phase."], "values": {"formation_energy_eV_per_atom": -0.583, "energy_above_hull_meV_per_atom": 0, "cohesive_energy_eV_per_atom": 3.31, "band_gap_eV": 0.0, "states_at_fermi_level_per_eV_per_atom": 0.21, "unenhanced_sommerfeld_coefficient_mJ_per_K2_per_mol_of_atoms": 0.5, "density_g_per_cm3": 6.68, "volume_Å3_per_atom": 30.16, "magnetic_order": "none", "formation_energy_with_spin_orbit_eV_per_atom": -0.584, "band_gap_with_spin_orbit_eV": 0.0, "states_at_fermi_level_with_spin_orbit_per_eV_per_atom": 0.21, "dimensions_of_bonding": 3, "is_polar": true, "nearest_neighbours_Å": {"Ag–Sn": 2.94, "Ba–Ag": 3.48, "Ba–Sn": 3.48}, "neighbours": {"Ba1": "6 Sn (4 at 3.48 and 2 at 3.60 Å), 6 Ag (4 at 3.62 and 2 at 3.69 Å) and 2 Ba at 4.14 Å", "Ba2": "6 Ag (2 at 3.48 and 4 at 3.56 Å), 6 Sn (2 at 3.56 and 4 at 3.77 Å) and 2 Ba at 4.14 Å", "Ag": "3 Sn (2 at 2.94 and 1 at 3.00 Å), 6 Ba at 3.48 to 3.69 Å and 1 Ag at 3.53 Å", "Sn": "3 Ag (2 at 2.94 and 1 at 3.00 Å), 1 Sn at 3.12 Å and 6 Ba at 3.48 to 3.77 Å"}, "lowest_mixture_of_other_formulas": [{"formula": "BaSn", "space_group": "Cmcm", "share_of_atoms": 0.667, "formation_energy_eV_per_atom": -0.846, "structure_is_from": "the Materials Project"}, {"formula": "Ag", "share_of_atoms": 0.333}], "energy_above_that_mixture_meV_per_atom": -19}, "structure": {"cell": {"a": 5.089, "b": 8.171, "c": 8.703}, "sites": [["Ba", "2a", 0, 0, 0], ["Ba", "2b", 0, 0.5, 0.0746], ["Ag", "4d", 0, 0.2159, 0.373], ["Sn", "4d", 0, 0.3094, 0.7063]], "relaxed_in": "r²SCAN", "before_relaxation": {"source": "a calculated one from the Open Quantum Materials Database", "space_group": "Imm2", "cell": {"a": 5.11, "b": 8.219, "c": 8.718}, "sites": [["Ba", "2a", 0, 0, 0], ["Ba", "2b", 0, 0.5, 0.0762], ["Ag", "4d", 0, 0.2131, 0.3733], ["Sn", "4d", 0, 0.3092, 0.7068]]}}, "notes_on_the_results": {"notes": ["The relaxed crystal is itself among the listed phases, one from OQMD.", "No lower state came from starting with parallel spins.", "Its electrons could fill whole bands, but these overlap the next by at least 0.86 eV."]}, "run_times": {"relaxation_and_ground_state": ["The learned potential PET-MAD, first guess at the structure, which DFT may not use (6 atoms): 38 s on 4 vCPUs (AMD EPYC).", "r²SCAN single point, 5 runs (6 atoms): from 10 s (180 k-points, light settings) to 23 s (500 k-points) on 4 vCPUs (AMD EPYC), summing to 82 s.", "r²SCAN relaxation (6 atoms, 256 k-points, 5 steps): 16 s on 16 vCPUs (AMD EPYC).", "r²SCAN single point with band energies (6 atoms, 256 k-points, bands at 228 k-points): 12 s on 16 vCPUs (AMD EPYC).", "r²SCAN single point with density of states (6 atoms, 144 k-points, 1,152-point k-mesh for the density of states): 38 s on 4 vCPUs (AMD EPYC).", "r²SCAN+SOC single point with density of states (6 atoms, 144 k-points, 1,152-point k-mesh for the density of states): 32 s on 16 vCPUs (AMD EPYC).", "Together these used 27 vCPU-minutes."]}}